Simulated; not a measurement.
{"formula": "Y3Ga5O12", "space_group": "Ia-3d", "property": "vacancy", "of": {"defect": "Y vacancy", "charge": 0}, "method": {"name": "r²SCAN supercell, relaxed in a fixed cell", "program": "dft", "known_error": "In 25 pure metals the vacancy's energy was 0.3 eV from the measured one on average and up to 1.1 eV off, and five vacancies other than O's in compounds with a gap were 0.2 to 1.1 eV too low; no alloy or metallic compound was checked, and of magnetic compounds only two oxides, whose O vacancies were 0.3 and 0.9 eV too high."}, "notes": ["It is in a supercell of 80 atoms that repeats every 10.6 Å.", "In the compound the chemical potential of Y is at most its element's, and wherever it is lower, the vacancy costs less by as much.", "Only the neutral defect was calculated, though in a crystal with a gap a charged one may cost less.", "The remaining notes are on the crystal's structure and ground state.", "The gap in r²SCAN is typically 20 to 30% too narrow, by our tests."], "caution": "Some of these results are doubtful; see the notes after them.", "structure": {"cell": {"a": 12.282}, "sites": [["Y", "24c", 0.125, 0, 0.25], ["Ga", "16a", 0, 0, 0], ["Ga", "24d", 0.375, 0, 0.25], ["O", "96h", 0.0276, 0.0552, 0.6499]], "relaxed_in": "r²SCAN", "starting_structure": "a measured one from the Crystallography Open Database"}, "values": {"formation_energy_with_its_atom_put_in_its_element_eV": 15.23, "the_same_with_no_atom_moved_eV": 16.13, "element_as": "hcp Y (space group P6_3/mmc, ferromagnetic in r²SCAN, unlike the real metal; the moments lower that metal by about 40 meV per Y atom)", "change_of_net_moment_muB": 3.0}, "ground_state": {"method": "r²SCAN", "program": "dft", "energy_above_hull_meV_per_atom": 0, "magnetic_order": "none"}, "notes_on_the_results": {"notes": ["Relaxing moves the nearest atoms: 8 O by 0.16 Å outwards.", "The crystal's gap in r²SCAN is 4.27 eV, and the vacancy leaves 3.0 empty states in it, about 0.5 eV above the valence band. Its filled levels lie up to about 0.2 eV above the valence band.", "Many real oxides, nitrides and halides trap a hole on one or two anions beside a cation's vacancy, and a functional without exact exchange tends to spread it. So such a vacancy's empty levels may lie much deeper in the gap, and nothing here shows that it is a shallow acceptor.", "A learned potential (PET-OMat) gave DFT its first guess. It also pushed the atoms around this vacancy to look for other minima, and the lowest that it reached in that way led DFT to a higher form. Four further starting structures for DFT had a new bond between two of the vacancy's anions. Those gave no clearly lower form. Also relaxed: the same site from a pushed guess, 0.08 eV higher (its largest move is O's 0.83 Å, its shortest new contact is O–O at 1.37 Å and its highest filled level lies about 0.4 eV above the valence band); the same site from a starting structure with bonded anions, 0.72 eV higher (its largest move is O's 1.64 Å, its shortest new contact is O–O at 1.35 Å and its highest filled level lies about 0.6 eV above the valence band); the same site from a starting structure with bonded anions, 0.80 eV higher (its largest move is O's 0.82 Å, its shortest new contact is O–O at 1.39 Å and its highest filled level lies about 0.5 eV above the valence band)."]}, "run_times": {"this_property": ["The learned potential PET-OMat, relaxations of a supercell with a vacancy (79 atoms, 1 defect position): 75 s on 16 vCPUs (Intel Xeon).", "r²SCAN relaxation in a fixed cell, 13 runs (2×2×2 k-mesh): from 18 s (79 atoms, 4 steps) to 3.8 min (79 atoms, spin-polarised, 11 steps) on 16 vCPUs (AMD EPYC), summing to 18 min.", "r²SCAN single point, 18 runs: from 10 s (80 atoms, 3×3×3 k-mesh) to 91 s (79 atoms, 3×3×3 k-mesh, spin-polarised) on 16 vCPUs, summing to 14 min.", "r²SCAN single point (80 atoms, 2×2×2 k-mesh): 72 s on 4 vCPUs (AMD EPYC 7R13).", "Together these used 8.9 vCPU-hours.", "Its runs, timed or not, include those on the perfect crystal, but not any shared ones behind its element's energy."]}}